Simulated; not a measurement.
{"title": "On LiF(100), one Li atom takes 1 hfac in exchange for the surface's halide", "sort": "ligand exchange", "process": "A model of a step in thermal atomic layer etching. Materials and reagents are varied systematically, so this pair needn't be a known or workable etch.", "surface": "LiF(100). The reacting atom is one of the top Li atoms, chosen for its low coordination. It starts with 5 F as neighbours, of which no F is terminal.", "notation": "Each energy is that of its equation's right side less the left, so it's negative where energy is released. What isn't in square brackets is a gas. hfac is hexafluoroacetylacetonate.", "series": [{"series": "On fluorides and fluorinated surfaces, a metal atom takes 1 hfac in exchange for the surface's halide", "what_changes": "the surface", "here": "LiF(100)"}, {"series": "On LiF(100), one Li atom takes 1 of an anionic ligand in exchange for the surface's halide", "what_changes": "the ligand", "here": "hfac"}, {"series": "On fluorides and fluorinated surfaces, a metal atom takes as many hfac as its valence", "what_changes": "the surface", "here": "LiF(100)"}], "method": {"slab": "The slab was cut from the crystal, at r²SCAN+rVV10's lattice, as a stoichiometric and nonpolar one whose ending the learned potential PET-MAD chose. Both its sides were relaxed in r²SCAN+rVV10 before its lowest atoms were held. For this record DFT relaxed all but the 60 held atoms of the slab's 150 (Li₇₅F₇₅), in a periodic cell of 11.58 by 11.58 Å at 118° (1.18 nm²) that is 27.5 Å high.", "dft": "Plane-wave PAW DFT in our DFT code, with a cutoff of 570 eV (around which the plane waves fade out), the Γ point alone, Gaussian smearing of 0.02 eV and a dipole correction. Each gas is one molecule in a box, at the same cutoff. Structures were converged on r²SCAN+rVV10's own forces, to 0.03 eV/Å unless a doubt says otherwise, by our optimiser, in which a learned potential only chooses the next point. Each energy is then a single point with a search for lower electronic states, magnetic ones included. The values in HSE06-D3(BJ), rev-vdW-DF2, RPBE and ωB97M-V are such single points on r²SCAN+rVV10's structures, and not those methods' own minima or saddles. RPBE has no dispersion term, so can put a state that dispersion binds, as it does a large adsorbed molecule, far too high.", "search": "Each changed surface was searched with the potential PET-MAD-S 1.6, learned from r²SCAN without spin, with D3(BJ) added, in 144 to 480 relaxations from random starts, short hot dynamics, ligands placed anew and hops of anions. Only forms in which every ligand is whole and bonded to the reacting atom, and no other metal atom has moved by over 1.6 Å, were counted. Those counts include a deeper search, from new starts and with more moves of anions, for the surface without its Li atom and 1 F. The vacancy was also searched without the limit on moves, which gained 0.1 eV at most. Molecules' shapes and spins were searched with the learned potential OrbMol-v2. DFT relaxed the lowest one or few of each, and its own lowest is given. A lower form may exist.", "crystal": "The bulk crystal is LiF in the space group Fm-3m, relaxed in r²SCAN+rVV10, with a 9×9×9 mesh of k-points."}, "known_errors": ["This sort missed our check against the temperatures at which chlorosilanes and TiCl₄ begin to etch fluoride powders, which tests only an order. Over 17 cases, the energy of an atom's whole removal from one flat face in r²SCAN+rVV10 put 28 of 38 like pairs (74%) in the measured order, where the mark was 75% and chance gives 50%. Those cases rest on seven slabs, and no other ligand or sort of surface was tested.", "A search with twice the effort and another seed led DFT to a form of one of the changed surfaces over 0.1 eV lower in 11 of 46 repeated cases (by up to 1.33 eV). Those repeats were made without any deeper search. On halides, slabs with 1.5 to 2.1 times the atoms changed 12 cases' energies by 0.076 eV on average (2.1% of their mean size), and by at most 0.22. VASP, on the same structures and where it found the same total moments, changed 26 cases' energies by 0.035 eV on average (1.3% of their mean size), and by at most 0.18. A finer k-mesh changed 24 cases' energies by 0.007 eV on average (0.2% of their mean size), and by at most 0.08.", "With two or more ligands on the atom, one search alone can miss a far lower form. ", "Molecules and crystals passed our check of the changes between like cases, against measured or tabulated enthalpies, which include the vibrations that these energies lack. r²SCAN+rVV10's mean errors, with their shares of the enthalpies' mean size, were 0.17 eV (5%) for 19 sublimations of halides, 0.10 eV (9%) for 13 gaseous dimers and adducts, 0.31 eV (33%) for 9 gas reactions that each exchange two to four F for Cl (half of it from InF₃ alone) and 0.33 eV (35%) for 4 reactions that form gaseous acetylacetonates. In the first two groups its values mostly lie above the enthalpies. On r²SCAN+rVV10's structures the four shares were 4, 8, 50 and 52% in HSE06-D3(BJ); 11, 10, 39 and 46% in rev-vdW-DF2; 43, 42, 41 and 53% in RPBE; 4, 5, 35 and 24% in ωB97M-V.", "Energies are electronic ones, extrapolated to no smearing, with no zero-point, thermal or entropy terms and no spin–orbit coupling. They hold for this slab and coverage, and the slab's size wasn't varied for this case.", "These are differences between minima. No barrier was calculated, nor any decomposition of the ligands, and each gas is the one written molecule, though some would condense or form larger ones."], "values": [{"quantity": "energy to take up the last ligand from its acid", "definition": "[the starting surface] + Hhfac → [the surface with 1 hfac on its Li atom and 1 F fewer] + HF", "eV": {"r²SCAN+rVV10": 0.64, "HSE06-D3(BJ)": 0.49, "rev-vdW-DF2": 0.7, "RPBE": 1.11, "ωB97M-V": 0.61}, "agreement": "The 4 methods with dispersion agree on the sign, and span 0.21 eV, or 33% of r²SCAN+rVV10's value. RPBE, without dispersion, has the same sign as r²SCAN+rVV10."}, {"quantity": "energy for the atom to leave with its ligands", "definition": "[the surface with 1 hfac on its Li atom and 1 F fewer] → [the surface without its Li atom and 1 F] + Li(hfac)", "eV": {"r²SCAN+rVV10": 2.43, "HSE06-D3(BJ)": 2.6, "rev-vdW-DF2": 2.08, "RPBE": 1.11, "ωB97M-V": 2.35}, "agreement": "The 4 methods with dispersion agree on the sign, and span 0.52 eV, or 21% of r²SCAN+rVV10's value. RPBE, without dispersion, has the same sign as r²SCAN+rVV10."}, {"quantity": "energy for the atom to leave as its plain halide", "definition": "[the starting surface] → [the surface without its Li atom and 1 F] + LiF", "eV": {"r²SCAN+rVV10": 4.18, "HSE06-D3(BJ)": 4.22, "rev-vdW-DF2": 3.79, "RPBE": 3.25, "ωB97M-V": 4.07}, "agreement": "The 4 methods with dispersion agree on the sign, and span 0.43 eV, or 10% of r²SCAN+rVV10's value. RPBE, without dispersion, has the same sign as r²SCAN+rVV10."}, {"quantity": "energy of the whole removal from this site", "definition": "[the starting surface] + Hhfac → [the surface without its Li atom and 1 F] + Li(hfac) + HF", "eV": {"r²SCAN+rVV10": 3.07, "HSE06-D3(BJ)": 3.09, "rev-vdW-DF2": 2.78, "RPBE": 2.22, "ωB97M-V": 2.96}, "agreement": "The 4 methods with dispersion agree on the sign, and span 0.31 eV, or 10% of r²SCAN+rVV10's value. RPBE, without dispersion, has the same sign as r²SCAN+rVV10."}, {"quantity": "energy of the whole removal from the bulk crystal", "definition": "[one Li atom's share of the bulk crystal] + Hhfac → Li(hfac) + HF", "eV": {"r²SCAN+rVV10": 1.91, "HSE06-D3(BJ)": 1.99, "rev-vdW-DF2": 1.72, "RPBE": 1.31, "ωB97M-V": 1.82}, "agreement": "The 4 methods with dispersion agree on the sign, and span 0.27 eV, or 14% of r²SCAN+rVV10's value. RPBE, without dispersion, has the same sign as r²SCAN+rVV10."}], "states": {"about": "All of these are r²SCAN+rVV10's, unless a key names another method. An atom's number is its place in the cell, and a bonded neighbour is any atom within about 1.3 times the sum of the covalent radii. A slab's gap and edges are those of the whole thin slab at its k-points, surface states and underside included, so they aren't the material's own. Where a molecule has no bound empty level, its LUMO is a state of its box. The dipole is the whole cell's, and is positive where its positive end is on top. Numbers differ from state to state. Positions are those of the reacting atom, its ligands and their bonded neighbours, or of the atoms around a vacancy, with the vacuum along +z.", "each": [{"state": "the starting surface", "formula": "Li₇₅F₇₅", "bonded_neighbours_Å": {"Li52": "F110 1.95, F129 1.99, F124 1.99, F122 1.99, F123 1.99"}, "bonds_that_tie_it_to_the_surface_Å": {"Li52": [1.95, 1.99, 1.99, 1.99, 1.99]}, "bader_charges_e": {"Li52": 0.92}, "gap_eV": {"r²SCAN+rVV10": 7.77, "HSE06-D3(BJ)": 8.75}, "band_edges_from_the_vacuum_eV": {"r²SCAN+rVV10": {"highest_filled": -8.18, "lowest_empty": -0.41}, "HSE06-D3(BJ)": {"highest_filled": -9.27, "lowest_empty": -0.53}}, "dipole_e_Å": -0.02, "positions_Å": "Li52 5.80 5.79 13.93; F110 5.79 5.79 11.98; F122 6.81 7.50 13.99; F123 4.77 4.09 13.99; F124 7.50 4.77 13.99; F129 4.09 6.81 13.99"}, {"state": "the surface with 1 hfac on its Li atom and 1 F fewer", "formula": "Li₇₅C₅HO₂F₈₀", "other_starts_relaxed_by_dft_lie_higher_by_eV": [0.0, 0.0, 0.0], "bonded_neighbours_Å": {"Li52": "F124 1.93, F122 2.04, F123 2.06, F110 2.31, O150 2.00, O162 2.17"}, "bonds_that_tie_it_to_the_surface_Å": {"Li52": [1.93, 2.04, 2.06, 2.31]}, "ligands'_bonds_to_metal_atoms_Å": ["hfac: O150–Li52 2.00, F160–Li61 2.11, O162–Li52 2.17, O162–Li58 2.21, O162–Li62 2.49"], "rise_from_its_starting_place_Å": 0.37, "bader_charges_e": {"Li52": 0.92, "O150": -1.21, "O162": -1.3, "sum over the ligands": -0.95}, "gap_eV": {"r²SCAN+rVV10": 3.44, "HSE06-D3(BJ)": 4.3}, "band_edges_from_the_vacuum_eV": {"r²SCAN+rVV10": {"highest_filled": -6.81, "lowest_empty": -3.37}, "HSE06-D3(BJ)": {"highest_filled": -7.29, "lowest_empty": -2.99}}, "dipole_e_Å": -0.4, "positions_Å": "Li52 5.93 5.68 14.30; Li58 5.17 8.60 14.04; Li61 2.26 7.94 14.00; Li62 3.01 4.98 13.96; F110 5.76 5.82 12.00; F122 6.83 7.50 14.02; F123 4.70 4.08 13.92; F124 7.58 4.77 13.88; O150 6.08 4.71 16.04; C151 5.31 4.81 16.99; C152 5.37 3.67 18.03; F153 4.84 4.00 19.22; F154 6.63 3.27 18.23; F155 4.68 2.62 17.55; C156 4.36 5.84 17.22; C157 4.01 6.80 16.28; C158 3.22 8.00 16.82; F159 2.84 7.89 18.09; F160 2.10 8.22 16.09; F161 3.98 9.11 16.72; O162 4.25 6.85 15.03; H163 3.93 5.92 18.20"}, {"state": "Hhfac", "formula": "C₅H₂O₂F₆", "bonded_neighbours_Å": {"H1": "O14 1.01"}, "bader_charges_e": {"H1": 0.65, "O14": -1.16}}, {"state": "HF", "formula": "HF", "bonded_neighbours_Å": {"H1": "F2 0.92"}, "bader_charges_e": {"H1": 0.72, "F2": -0.72}}, {"state": "the surface without its Li atom and 1 F", "formula": "Li₇₄F₇₄", "other_starts_relaxed_by_dft_lie_higher_by_eV": [0.29, 0.37], "bonded_neighbours_Å": {"F109": "Li59 1.89, Li22 1.92, Li50 1.93, Li53 1.93, Li51 1.97", "F123": "Li46 1.85, Li73 1.90, Li52 1.90, Li51 1.93", "F121": "Li57 1.85, Li74 1.89, Li73 1.93, Li50 1.95", "F122": "Li61 1.85, Li55 1.89, Li52 1.93, Li53 1.96", "Li59": "F92 1.85, F109 1.89, F112 1.97, F111 1.97, F113 2.01", "Li57": "F130 1.83, F121 1.85, F111 1.93, F126 1.95", "Li61": "F129 1.83, F122 1.85, F112 1.93, F127 1.94", "Li60": "F132 1.81, F127 1.90, F126 1.90, F113 1.91"}, "gap_eV": {"r²SCAN+rVV10": 7.39, "HSE06-D3(BJ)": 8.46}, "dipole_e_Å": -0.04, "positions_Å": "Li57 5.30 8.70 13.92; Li59 4.14 6.78 11.80; Li60 2.19 7.95 13.91; Li61 3.00 4.86 13.92; F109 5.76 5.81 11.91; F121 6.83 7.66 14.01; F122 4.63 3.99 14.01; F123 7.63 4.69 14.00"}, {"state": "Li(hfac)", "formula": "LiC₅HO₂F₆", "other_starts_relaxed_by_dft_lie_higher_by_eV": [0.0], "bonded_neighbours_Å": {"Li1": "O2 1.79, O14 1.80"}, "bader_charges_e": {"Li1": 0.92, "O2": -1.26, "O14": -1.26}, "homo_lumo_gap_eV": {"r²SCAN+rVV10": 3.55, "HSE06-D3(BJ)": 4.39}, "positions_Å": "Li1 6.33 9.25 10.97; O2 7.92 8.49 11.33; C3 8.70 8.23 10.39; C4 10.02 7.58 10.85; F5 10.67 8.41 11.68; F6 9.77 6.44 11.51; F7 10.85 7.29 9.84; C8 8.52 8.45 9.02; C9 7.34 9.03 8.53; C10 7.21 9.25 7.01; F11 8.29 8.84 6.32; F12 6.15 8.58 6.54; F13 7.03 10.55 6.74; O14 6.35 9.42 9.19; H15 9.29 8.17 8.33"}, {"state": "LiF", "formula": "LiF", "bonded_neighbours_Å": {"Li1": "F2 1.57"}, "bader_charges_e": {"Li1": 0.93, "F2": -0.93}}]}, "run_times": ["r²SCAN+rVV10 relaxation in our DFT code, with the learned potential PET-MAD choosing the steps, 11 runs (148 to 163 atoms): 31 to 833 s each on 16 vCPUs (AMD EPYC, Intel Xeon).", "r²SCAN+rVV10 single point in our DFT code, with a search for lower electronic states, 11 runs (148 to 163 atoms): 37 to 189 s each on 16 vCPUs (AMD EPYC, Intel Xeon).", "search for low forms with the learned potential PET-MAD and D3(BJ), 5 runs (148 to 163 atoms): 2,216 to 4,570 s each on 16 vCPUs (AMD EPYC, Intel Xeon).", "search for low forms with the learned potential PET-MAD and D3(BJ) (150 atoms): 2,398 s on 32 vCPUs (AMD EPYC).", "rev-vdW-DF2 single point in our DFT code, with a search for lower electronic states, 4 runs (148 to 163 atoms): 28 to 103 s each on 16 vCPUs (AMD EPYC, Intel Xeon).", "RPBE single point in our DFT code, with a search for lower electronic states, 4 runs (148 to 163 atoms): 17 to 41 s each on 16 vCPUs (AMD EPYC, Intel Xeon).", "HSE06-D3(BJ) single point in our DFT code, with a search for lower electronic states, 3 runs (148 to 150 atoms): 11 to 21 s each on one H200.", "ωB97M-V single point in our DFT code, with a search for lower electronic states, 3 runs (148 to 150 atoms): 18 to 25 s each on one H200.", "HSE06-D3(BJ) single point in our DFT code, with a search for lower electronic states (163 atoms): 386 s on 16 vCPUs (Intel Xeon).", "ωB97M-V single point in our DFT code, with a search for lower electronic states (163 atoms): 1,050 s on 16 vCPUs (Intel Xeon).", "search for a molecule's low forms with the learned potential OrbMol-v2, 4 runs (2 to 15 atoms): 13 to 82 s each on 8 vCPUs (AMD EPYC, Intel Xeon).", "r²SCAN+rVV10 relaxation of a molecule in our DFT code, with the learned potential OrbMol-v2 choosing the steps, 5 runs (2 to 15 atoms): 12 to 99 s each on 16 vCPUs (AMD EPYC, Intel Xeon).", "r²SCAN+rVV10 single point of a molecule in our DFT code, with a search for lower electronic states, 3 runs (15 atoms): 29 to 52 s each on 16 vCPUs (AMD EPYC, Intel Xeon).", "rev-vdW-DF2 single point of a molecule in our DFT code, with a search for lower electronic states, 2 runs (15 atoms): 20 to 25 s each on 16 vCPUs (AMD EPYC).", "RPBE single point of a molecule in our DFT code, with a search for lower electronic states, 2 runs (15 atoms): 13 to 21 s each on 16 vCPUs (AMD EPYC, Intel Xeon).", "HSE06-D3(BJ) single point of a molecule in our DFT code, with a search for lower electronic states (15 atoms): 19 s on one H200.", "ωB97M-V single point of a molecule in our DFT code, with a search for lower electronic states (15 atoms): 22 s on one H200.", "r²SCAN+rVV10 single point of a molecule in our DFT code, with a search for lower electronic states, 2 runs (2 atoms): 32 to 37 s each on 8 vCPUs (AMD EPYC).", "rev-vdW-DF2 single point of a molecule in our DFT code, with a search for lower electronic states, 2 runs (2 atoms): 18 to 20 s each on 8 vCPUs (AMD EPYC).", "RPBE single point of a molecule in our DFT code, with a search for lower electronic states, 2 runs (2 atoms): 9 s each on 8 vCPUs (AMD EPYC).", "HSE06-D3(BJ) single point of a molecule in our DFT code, with a search for lower electronic states, 2 runs (2 atoms): 18 to 19 s each on 8 vCPUs (AMD EPYC).", "ωB97M-V single point of a molecule in our DFT code, with a search for lower electronic states, 2 runs (2 atoms): 49 to 66 s each on 8 vCPUs (AMD EPYC).", "HSE06-D3(BJ) single point of a molecule in our DFT code, with a search for lower electronic states (15 atoms): 87 s on 16 vCPUs (Intel Xeon).", "ωB97M-V single point of a molecule in our DFT code, with a search for lower electronic states (15 atoms): 275 s on 16 vCPUs (AMD EPYC).", "r²SCAN+rVV10 single point of the bulk crystal in our DFT code, with a search for lower electronic states (2 atoms): 3 s on 16 vCPUs (AMD EPYC).", "rev-vdW-DF2 single point of the bulk crystal in our DFT code, with a search for lower electronic states (2 atoms): 4 s on 16 vCPUs (AMD EPYC).", "RPBE single point of the bulk crystal in our DFT code, with a search for lower electronic states (2 atoms): 3 s on 16 vCPUs (AMD EPYC).", "HSE06-D3(BJ) single point of the bulk crystal in our DFT code, with a search for lower electronic states (2 atoms): 16 s on 16 vCPUs (AMD EPYC).", "ωB97M-V single point of the bulk crystal in our DFT code, with a search for lower electronic states (2 atoms): 17 s on one H200."]}